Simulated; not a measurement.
{"formula": "KSO3Cl", "space_group": "P-3m1", "property": "relaxed structure and formation energy", "method": {"name": "r²SCAN", "program": "dft", "known_error": "On oxides and halides in our tests, it missed measured formation enthalpies by 0.07 eV per atom and volumes by 1% on average. Its competing phases and elements may have used any of our builds. Put on one zero, their energies agreed within 0.13 meV per atom in nine of ten, but about one magnetic run in fifty ended in another state."}, "notes": ["A learned potential took the relaxation's first steps, and DFT finished it. No distortion of lower symmetry was looked for, except any that an order of spins or orbitals brings, so the crystal may be unstable against one.", "The hull is built from a list of measured and predicted phases of these elements, in the same method. Most of those were relaxed by a learned potential and then loosely by DFT, which in a few left the potential's cell as it was.", "A label such as K1 counts that element's sites, in the structure's order.", "The gap in r²SCAN is typically 20 to 30% too narrow, by our tests."], "values": {"formation_energy_eV_per_atom": -1.607, "energy_above_hull_meV_per_atom": 5, "cohesive_energy_eV_per_atom": 3.88, "band_gap_eV": 4.76, "gap_is_direct": true, "least_direct_gap_eV": 4.76, "density_g_per_cm3": 2.12, "volume_Å3_per_atom": 20.17, "magnetic_order": "none", "dimensions_of_bonding": 3, "is_polar": false, "nearest_neighbours_Å": {"S–O": 1.45, "S–Cl": 2.12, "K–O": 2.72}, "neighbours": {"K1": "6 O at 2.94 Å and 6 Cl at 3.44 Å [distorted KO₆Cl₆ icosahedron]", "K2": "6 O at 2.72 Å [KO₆ octahedron, angles 80 to 100°]", "S": "3 O at 1.45 Å and 1 Cl at 2.12 Å", "Cl": "1 S at 2.12 Å and 3 K at 3.44 Å", "O": "1 S at 1.45 Å and 2 K at 2.72 and 2.94 Å"}, "shortest_distances_of_other_pairs_Å": {"K–K": 3.96}, "lowest_mixture_of_other_formulas": [{"formula": "K2S2O7", "space_group": "C2/c", "share_of_atoms": 0.611, "formation_energy_eV_per_atom": -1.808, "structure_is_from": "the Materials Project"}, {"formula": "SO2Cl2", "space_group": "Fdd2", "share_of_atoms": 0.278, "formation_energy_eV_per_atom": -0.815, "structure_is_from": "the Materials Project"}, {"formula": "KCl", "space_group": "Fm-3m", "share_of_atoms": 0.111, "formation_energy_eV_per_atom": -2.238, "structure_is_from": "the Materials Project"}], "energy_above_that_mixture_meV_per_atom": -27}, "structure": {"cell": {"a": 5.941, "c": 7.918}, "sites": [["K", "1a", 0, 0, 0], ["K", "1b", 0, 0, 0.5], ["S", "2d", "1/3", "2/3", 0.2294], ["Cl", "2d", "1/3", "2/3", 0.9621], ["O", "6i", 0.1963, 0.8037, 0.2698]], "relaxed_in": "r²SCAN", "before_relaxation": {"source": "a calculated one, made by putting other elements into a structure from the Materials Project or the Crystallography Open Database and relaxing it with the learned potential PET-OMat", "space_group": "P-3m1", "cell": {"a": 6.11, "c": 8.021}, "sites": [["K", "1a", 0, 0, 0], ["K", "1b", 0, 0, 0.5], ["S", "2d", "1/3", "2/3", 0.2349], ["Cl", "2d", "1/3", "2/3", 0.9692], ["O", "6i", 0.199, 0.801, 0.2748]]}}, "notes_on_the_results": {"notes": ["The formation energy is relative to bcc K, orthorhombic S₈, Cl₂ molecules and O₂ molecules.", "The crystal lies 5 meV per atom above another structure of this formula, one built by analogy with a form of KSO₃F, in space group Pnma. That structure has a formation energy of −1.613 eV per atom and 18.0 Å³ per atom, and is listed with 24 atoms in its primitive cell. On its own mesh of k-points, that structure's gap is 4.8 eV in r²SCAN.", "No moments survive from a start with parallel spins.", "The band gap is direct, at Γ."]}, "run_times": {"relaxation_and_ground_state": ["The learned potential PET-MAD, first guess at the structure, which DFT may not use (12 atoms): 10 s on 4 vCPUs (Intel Xeon).", "r²SCAN single point, 2 runs (12 atoms): 8 s (240 k-points) and 10 s (36 k-points, spin-polarised) on 4 vCPUs.", "r²SCAN relaxation (12 atoms, 36 k-points, 6 steps): 14 s on 4 vCPUs (Intel Xeon Platinum 8488C).", "r²SCAN single point with band energies, 2 runs (12 atoms, 36 k-points): 4 s (bands at 7 k-points) and 9 s (bands at 38 k-points) on 4 vCPUs (Intel Xeon).", "Together these used 3.7 vCPU-minutes."]}}